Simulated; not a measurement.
{"fragment": "N2H4", "formula": "H4N2", "covered_by": "(EtCp)*, 3 in the cell, or 1.9 a nm²", "abbreviations": {"EtCp": "ethylcyclopentadienyl, C7H9"}, "face": "Rh(111)", "about": "Part of a network of reactions for the thermal atomic layer deposition of Rh on itself. The slab was cut from the crystal at rev-vdW-DF2's lattice (a = 3.811 Å), and is 6.6 Å thick, with its lowest 50% of atoms held. In rev-vdW-DF2's tests of this slab with Cl, CO and an adatom, a finer k-mesh than the energies' moved an energy of adsorption by up to 0.01 eV (0.6%), a wider cell (where the site was the same) by 0.04 eV (2.1%), and more held layers by 0.06 eV (3.0%), where the percentages are of those energies' mean size. The clean slab has no moment in rev-vdW-DF2, but r²SCAN+rVV10 has a magnetic state that is 3 meV an atom lower, which isn't used.", "method": "Plane-wave PAW DFT in our DFT code. rev-vdW-DF2 made the structures and vibrations, from starts that learned potentials proposed, and r²SCAN+rVV10, optB88-vdW and RPBE are single points on those structures. optB88-vdW is close kin to rev-vdW-DF2, so their agreement shows little. RPBE has no dispersion, so it binds large fragments too weakly, to the slab and to each other. A star marks what is adsorbed. Energies are electronic, with no zero-point energy unless they say so. PET-MAD ran with D3 dispersion. The slab is Rh100, with its lowest 50 atoms held, in a cell of 1.57 nm² by 25 Å, with a dipole correction. Its k-mesh is 2×2 shifted for structures and 3×3 for energies, which are extrapolated from a Gaussian smearing of 0.2 eV. Each energy had a search for lower electronic states. rev-vdW-DF2's also tested for a magnet, and the other methods have spin only where it found one. In a bond or a structure the slab's atoms are marked (s) and the layer's (l), and z is from the slab's highest atom under the layer alone. Atoms count as bonded within 1.22 times the sum of their covalent radii plus 0.1 Å, and hollows of different stacking aren't told apart. Wavenumbers are with the slab held still, so by the reduced mass the stretch of a bond to one of its atoms is too low, by up to about half where that atom is much the lighter. The layer is held still too, so the stretch of a heavy atom's bond to one of its light atoms can be several times too low. The layer's copies are spectators, and whatever the equation names is added to them. Every structure has that same count, which stay whole on the slab but are arranged anew, and its energy is taken against the layer alone, as its own search arranged it, which needn't be the lowest way. What is added can squeeze the spectators into the rest of a small cell, which can cost more than on a wide face at this coverage. Only a metal atom that is added, bare or in a complex, may bond to spectators, and not if one of its ligands is their like. Any other bond to one counts as another species, and so as another step. Whether such a layer would form, or last at a process's temperature, isn't tested here.", "the_layer_alone_in_rev-vdW-DF2": {"copies_by_their_bonds": {"C to 1 Rh (×5)": 3}}, "known_errors": ["Against 9 binding energies of H, O and small molecules on Ru, Rh and Ir, derived from measurements, the mean absolute error was 0.33 eV (29% of the mean size) in rev-vdW-DF2, 0.49 (43%) in r²SCAN+rVV10, 0.33 (29%) in optB88-vdW and 0.29 (25%) in RPBE. In rev-vdW-DF2, all of them were too strong. RPBE's error is mostly that of NH₃ and two alkanes, which it binds too weakly or not at all. In rev-vdW-DF2, 7 differences between them of over 0.2 eV (0.61 on average) were 25% off, and 100% had the right sign. So rev-vdW-DF2 missed our pass mark (0.2 eV and 25%, with differences under 50% off and 85% right in sign). Trends between faces are barely tested. No measured case had a halogen, a precursor or a large ligand, or was on Mo or a compound.", "That check is of clean faces. Among spectators only two values were checked, water's binding among O on Ru and CO's barrier to burning among O on Rh (with 0.44 of a layer, against the measured 0.5), and the mean absolute error was 0.18 eV (20% of the mean size) in rev-vdW-DF2, 0.33 (37%) in r²SCAN+rVV10, 0.18 (21%) in optB88-vdW and 0.27 (30%) in RPBE. These are too few for a pass.", "A lower arrangement may exist. A fragment that is no step's reactant has seldom had such a start.", "Of 161 random states and tops on covered faces, a search twice as long from another seed found one lower by over 0.1 eV for 29 (18%), by 1.12 eV at most, and only a higher one for 25. It found one for 1 of the 2 that had none.", "In 14 random cases with no spin in the narrower cells, VASP's r²SCAN+rVV10 gave the saddles' heights over their two ends within 0.008 eV of this program's on average (1.0% of their mean size), and 0.04 eV at worst."], "search": "The learned potential PET-MAD relaxed 73 starts, and then 32 changes to the lowest. Another learned potential relaxed the lowest again. DFT relaxed 4 of the proposed structures.", "reaction": "N2H4(g) → N2H4*", "its_energy_eV": {"covered": {"rev-vdW-DF2": -1.11, "r²SCAN+rVV10": -1.2, "optB88-vdW": -1.15, "RPBE": -0.6, "range": "0.60 eV, 59% of their mean size (0.09 eV without RPBE)", "signs": "agree"}, "clean": {"rev-vdW-DF2": -1.56, "r²SCAN+rVV10": -1.76, "optB88-vdW": -1.52, "RPBE": -0.6}}, "rise_from_the_clean_face_eV": {"rev-vdW-DF2": 0.45, "r²SCAN+rVV10": 0.56, "optB88-vdW": 0.37, "RPBE": 0.0, "range": "0.56 eV, 162% of their mean size (0.19 eV without RPBE)", "signs": "too near zero to tell"}, "in_rev-vdW-DF2": {"bonded": "N to 1 Rh", "bonded_on_the_clean_face": "N to 1 Rh (×2)", "bonds_to_the_slab_Å": {"N4–Rh(s)": [2.11]}, "own_bonds_Å": {"N1–H2": 1.03, "N1–H3": 1.04, "N1–N4": 1.46, "N4–H5": 1.03, "N4–H6": 1.03}, "bader_charge_e": 0.16, "bader_charges_e": {"N1": -0.65, "H2": 0.34, "H3": 0.34, "N4": -0.65, "H5": 0.38, "H6": 0.38}, "work_function_eV": {"the_layer_alone": 3.77, "with_it": 3.77}, "wavenumbers_cm-1": "37 83 103 220 261 395 550 888 1056 1088 1177 1419 1552 1599 3202 3261 3308 3379", "to_the_nearest_spectators_Å": ["H3–H(l) 2.86", "H6–H(l) 2.90", "H2–H(l) 2.91"], "structure_Å": "N1 0.00 0.00 2.73; H2 -0.59 -0.75 2.33; H3 0.93 -0.22 2.33; N4 -0.42 1.19 1.99; H5 -1.38 1.41 2.30; H6 0.18 1.96 2.30; Rh(s) -0.42 1.17 -0.12; H(l) 3.79 -0.38 2.53; H(l) -0.94 4.63 2.23; H(l) -1.68 -3.45 2.35"}, "notes": ["Some of the clean face's values are from a cell of another width."], "run_times": ["a search for a fragment's layers with the learned potential PET-MAD (196 atoms): 5,414 s on 16 vCPUs (AMD EPYC).", "anneals by molecular dynamics, and relaxations with a learned potential, and not DFT (148 atoms): 151 s on one shared H100.", "relaxations with a learned potential, and not DFT, 2 runs (148 to 154 atoms): 1 to 2 s each on one shared H100.", "rev-vdW-DF2 relaxation of a slab in our DFT code, 8 runs (148 to 154 atoms): 280 to 813 s each on 16 vCPUs (AMD EPYC, Intel Xeon).", "rev-vdW-DF2 single point on a slab in our DFT code, with a search for lower electronic states, 4 runs (148 to 154 atoms): 108 to 1,848 s each on 16 vCPUs (AMD EPYC, Intel Xeon).", "a search for a fragment's poses with the learned potential PET-MAD (106 atoms): 312 s on 16 vCPUs (AMD EPYC).", "a search for a fragment's poses among spectators with the learned potential PET-MAD (154 atoms): 890 s on 16 vCPUs (AMD EPYC).", "r²SCAN+rVV10 single point on a slab in our DFT code, with a search for lower electronic states, 2 runs (148 to 154 atoms): 373 to 562 s each on 16 vCPUs (AMD EPYC).", "optB88-vdW single point on a slab in our DFT code, with a search for lower electronic states, 2 runs (148 to 154 atoms): 185 to 224 s each on 16 vCPUs (AMD EPYC, Intel Xeon).", "RPBE single point on a slab in our DFT code, with a search for lower electronic states, 2 runs (148 to 154 atoms): 149 to 345 s each on 16 vCPUs (AMD EPYC, Intel Xeon).", "rev-vdW-DF2 force constants of an adsorbate by finite differences in our DFT code (154 atoms): 1,477 s on 16 vCPUs (AMD EPYC)."]}